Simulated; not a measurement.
{"formula": "RuPd2Pt", "space_group": "P4mm", "property": "Mössbauer parameters", "of": {"nucleus": "99Ru"}, "method": {"name": "r²SCAN", "program": "dft", "known_error": "In our tests its isomer shifts missed 11 measured ones by 0.06 mm/s on average, of a range of 1.9."}, "notes": ["The parameters are for atoms at rest. Velocities are for the γ ray of 89.4 keV. The coupling is eQVzz, for the excited level's tabulated quadrupole moment Q of +231 mb (Stone, IAEA, INDC(NDS)-0833, 2021).", "The isomer shift is against Ru metal, from the density at the nucleus by a straight line that is fitted to the measured shifts of 11 sites. Four of those are complex ions, which we calculated in salts of our own choice. We haven't compared this nucleus's calculated couplings with measured ones.", "Spin–orbit coupling is left out, which can move the gradients at and beside Pt. In our tests it moved some heavy elements' by next to nothing, and Bi's in Bi₂Se₃ by over half."], "values": {"sites": {"Ru": {"isomer_shift_mm_per_s": -0.2, "quadrupole_coupling_mm_per_s": -0.1, "Vzz_1e21_V_per_m2": -1.29, "asymmetry": 0, "Vzz_axis": "along c"}}}, "structure": {"cell": {"a": 2.742, "c": 7.778}, "sites": [["Ru", "1a", 0, 0, 0], ["Pd", "1a", 0, 0, 0.5001], ["Pd", "1b", 0.5, 0.5, 0.76], ["Pt", "1b", 0.5, 0.5, 0.2379]], "relaxed_in": "r²SCAN", "starting_structure": "a calculated one from the Alexandria database"}, "ground_state": {"method": "r²SCAN", "program": "dft", "energy_above_hull_meV_per_atom": 62, "magnetic_order": "none"}, "notes_on_the_results": {"notes": ["By Löwdin's projections, Ru's d orbitals hold 7.17 electrons, and dxy + dx²−y² − (dxz + dyz)/2 − dz² is 0.00, with z along the axis of Vzz. These counts move charge from anions to cations, so they compare only between sites with like neighbours, and to about 0.03 electron. A positive imbalance makes Vzz more positive, but uneven p orbitals, which aren't counted, often outweigh it."]}, "run_times": {"this_property": ["r²SCAN single point with electric field gradients (4 atoms, 16,820 k-points): 21 s on 16 vCPUs (AMD EPYC).", "r²SCAN single point with electric field gradients (4 atoms, 6,776 k-points): 53 s on 4 vCPUs (Intel Xeon).", "r²SCAN single point (4 atoms, 3,468 k-points): 36 s on 4 vCPUs (Intel Xeon).", "Together these used 12 vCPU-minutes."]}}